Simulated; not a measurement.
{"formula": "In2SiF6", "space_group": "P6_3mc", "property": "effective masses", "method": {"name": "r²SCAN without spin–orbit coupling or phonons, as the bare bands' conductivity masses, averaged over each edge's carriers at 300 K", "program": "The DFT code and BoltzTraP2 26.3.1", "known_error": "We have no test on bands as narrow as its holes', whose masses depend strongly on the functional, and whose real carriers often hop as small polarons, while in our tests the electrons' masses of 12 semiconductors were 8% off HSE06's."}, "notes": ["A carrier's mass is the harmonic mean over directions.", "The distance to the next band is the least at one k-point, among the states within 0.1 eV of the edge.", "Spin–orbit coupling on its heavy atoms can change the masses markedly.", "The remaining notes are on the crystal's structure and ground state.", "The gap of a halide in r²SCAN is typically 25 to 35% too narrow, by our tests."], "caution": "The crystal's structure or ground state is in some doubt; see the notes after the results.", "values": {"electron_mass_mₑ": 1.3, "electron_masses_by_direction_mₑ": {"in the ab plane": 1.5, "along c": 0.94}, "electron_density_of_states_mass_mₑ": 2.8, "effective_density_of_conduction_states_at_300_K_per_cm3": 1.2e+20, "conduction_bottom_at": "M", "distance_to_the_next_conduction_band_eV": 0.34, "hole_mass_mₑ": 3.8, "hole_masses_by_direction_mₑ": {"in the ab plane": 4.5, "along c": 2.9}, "hole_density_of_states_mass_mₑ": 11, "effective_density_of_valence_states_at_300_K_per_cm3": 9.6e+20, "valence_top_at": "M", "distance_to_the_next_valence_band_eV": 0.0}, "structure": {"cell": {"a": 5.815, "c": 9.803}, "sites": [["In", "2a", 0, 0, 0], ["In", "2b", "1/3", "2/3", 0.216], ["Si", "2b", "1/3", "2/3", 0.8197], ["F", "6c", 0.1946, 0.8054, 0.7213], ["F", "6c", 0.4715, 0.5285, 0.9197]], "relaxed_in": "r²SCAN", "starting_structure": "a calculated one from the Open Quantum Materials Database"}, "ground_state": {"method": "r²SCAN", "program": "dft", "energy_above_hull_meV_per_atom": 22, "magnetic_order": "none"}, "notes_on_the_results": {"notes": ["The remaining notes are on the crystal's structure and ground state.", "The crystal lies 22 meV per atom above another structure of this formula, one built by analogy with a form of In₂TiF₆, in space group Fmmm."]}, "run_times": {"this_property": ["r²SCAN single point with band energies, 2 runs (18 atoms, 48 k-points): 11 s (bands at 1 k-point) and 21 s (bands at 24 k-points) on 4 vCPUs (Intel Xeon).", "r²SCAN single point with band energies, 4 runs (18 atoms, 48 k-points): from 13 s (bands at 90 k-points) to 34 s (bands at 320 k-points) on 16 vCPUs (AMD EPYC), summing to 87 s.", "BoltzTraP2, band interpolation and Boltzmann transport (18 atoms, 5 bands, 205 irreducible k-points): 4 s on 4 vCPUs (Intel Xeon).", "Together these used 26 vCPU-minutes."]}}